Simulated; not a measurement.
{"subject": "A step of wet etching: the Hf–O bond of Hf(OH)₃–OHf(OH)₃, attacked in water by HF, with 4 further water molecules", "context": "The cluster is a free molecule that stands for one site of HfO₂, with no lattice to hold it. A metal starts with at most four neighbours here, fewer than it has in many solids, and so may react far more easily than its film. Its levels include its uptake of water, which is taken to be fast, so they aren't like for like with a nonmetal's. It can take up only the case's own few waters, which it shares with any second metal, so it may still have too few. The etchant is met in dilute HF. Clusters and etchants are crossed systematically, so this needn't be a workable etch, and one step's rate isn't a film's etch rate.", "cluster_smiles": "[OH][Hf]([OH])([OH])[O:2][Hf:1]([OH])([OH])[OH]", "etchant_smiles": "[FH:3]", "numbered_atoms": "1 is the centre, 2 leaves it, and 3 or an atom like it attacks. Protons on N, O, S and halogens are free to move, so the names are of the starting forms.", "total_charge": 0, "method": {"search": "A learned potential (OrbMol-v2), with a correction for the solvent that we fitted to DFT, searched at random for the complexes, intermediates and saddles, with protons passing directly or by way of the other molecules. It kept only paths on which the named etchant breaks the named bond, though a water may bind the centre too, and which leave the cluster's other bonds whole. So an attack by another of the molecules, on another bond or on a capping group may be faster. It also left out structures with a further bridge to a metal, which can be much lower. Most of that search ran on a quicker network that we taught to copy the potential, which then refined the lowest. A second search tried more of the waters on each metal, and other ways of sharing them and their protons, at the minima and saddles of the likelier paths, and a third did so again at those that then seemed to decide the barrier. DFT converged those that seemed clearly lower, and ωB97M-V chose among them. B3LYP-D4 binds each of a metal's ligands about 10 kJ/mol more weakly than ωB97M-V. That, and its liking for H₃O⁺, were then allowed for in choosing those forms, the paths and the side wells. All structures are closed shells, so no path by way of radicals, or of the solid's own electrons and holes, was searched.", "structures_and_vibrations": "B3LYP-D4 in PySCF, in a C-PCM continuum of water with SMD's radii (but at least 2 Å for metals), then converged the lowest candidates, followed each saddle downhill to both its ends by relaxations in short steps, and gave the vibrations, by differences of its forces. Its basis is def2-SVP on H to F, and def2-TZVP on heavier atoms without the main groups' f functions, with diffuse functions on N, chalcogens and halogens. Every structure, vibration and energy here is from DFT or beyond. ", "energies": "Final energies are single points by PySCF, in the def2-TZVPD basis with density fitting, in SMD's continuum of water at 25 °C, with SMD18's radii for Br and I and at least 2 Å for each metal. Elements past Kr have def2's scalar-relativistic core potentials, and there is no other relativity, no spin–orbit coupling and no counterpoise correction. The second continuum is C-PCM, with 1.2 times the van der Waals radii (1.32 Å for H, and at least 2.4 Å for metals) and no surface tensions. The values in a vacuum are on the same structures. There most ions with two or more negative charges don't bind their last electrons, which only the basis holds in. CCSD(T) is a composite estimate of its basis limit in a vacuum, with ωB97M-V's solvation energy added: Hartree–Fock in quadruple zeta, MP2's correlation extrapolated from triple and quadruple zeta (both by PySCF), and Psi4's DLPNO-CCSD(T) less its local MP2 in triple zeta, with its normal cut-offs, but for a tight one on pairs and looser ones on triples. The bases are jun-cc-pV(n+d)Z for H, B to F and Al to Cl, cc-pwCVnZ for the d block, and aug-cc-pwCVnZ less its highest diffuse shell for the heavier p block, with core potentials from Cu on. The d block's outer cores and the heavier p block's d shells are correlated, and other cores are frozen. On 14 small reactions of ours, the local approximation was 0.014 eV (0.6% of their mean size) from canonical CCSD(T) on average, and at most 0.04 eV (3%), and bound every complex a little too weakly.", "charges_and_bond_orders": "Charges, Wiberg's bond orders (both in intrinsic atomic orbitals) and frontier levels are ωB97M-V's in SMD. Atoms are numbered by their lines in that point's own structure, and angles are in degrees.", "free_energies": "A free energy adds to each method's energy the zero-point and thermal terms of a rigid rotor and harmonic oscillator, with Grimme's free-rotor entropy for soft modes, at 1 mol/L. Each state is the lowest arrangement that was found for it, with no symmetry number or entropy of conformers, so values are for one bond. Changes of conformer and of hydrogen bonds, the moves of protons away from an intermediate's centre or within the reactants' and products' complexes, and a metal's uptake of water are all taken to be fast.", "barriers_and_rates": "The barrier is the largest rise in free energy along the path, from the separate reactants, their complex, or any intermediate that is reached before that rise's top. B3LYP-D4, with estimated thermal terms, judges which minima off the path are so reached. But where such a minimum seemed deep enough to raise the barrier, and its way in lay within about 30 kJ/mol of that top, ωB97M-V at 25 °C settles it for all methods. Every method's barrier is along the path that is lowest by ωB97M-V, which needn't be its own lowest. Rates are Eyring's, with no tunnelling or recrossing. The continuum is that of pure water at 25 °C at every temperature, which is a rough stand-in for a hot or concentrated bath, and its own entropy is counted in the energy. Bringing molecules together costs a gas's entropy here, so a barrier from the separate reactants probably grows too fast with temperature, by roughly 15 kJ/mol in 100 K, and these rates give no reliable activation energy."}, "known_errors": "These calculations missed their check against measurements, in every method. On 31 measured rates of molecules in water, ωB97M-V's barriers are 13 kJ/mol (17%) off on average, which is over a hundredfold in rate. It orders 49 of 53 clearly different pairs of molecules' rates rightly, but its differences are about as far off as the measured ones are large. Against 19 etch rates of Si, Ge and their compounds, each taken as one site's barrier, it's 27 kJ/mol (30%) off, and orders only 16 of 21 clear pairs rightly, so it doesn't predict selectivities. Its 22 activation energies are 30 kJ/mol (51%) too low on average. No molecule tested an oxidation, fluoride's attack on Si, or any bond of Si or Ge but Si–O, and nothing tested HfO₂, ZrO₂, a low-k film or any III–V compound but AlN. For metals, ωB97M-V's barriers are 15 kJ/mol (29%) too low on average for eight exchanges on dissolved Al and Ga. Against nine etch rates of metals' oxides they are 44 (54%) too low, and order only 8 of 14 clear pairs rightly. In our own tests, three new searches in place of the one, with an earlier and less thorough way of following them up, moved 102 barriers by 4 kJ/mol (6%) on average, 13 of them by over 10, and by at most 26. Converging and vibrating the structures again in a triple-zeta basis on every atom moved 21 smaller cases' barriers by 1.2 kJ/mol (1.4%) on average, and by at most 4. The forces leave out the grid's response. Adding it, on a finer grid, moved 34 structures' free energies by 0.3 kJ/mol on average (0.4% of a typical barrier), and by at most 3.", "separate_reactants": {"about": "The zero of every level is the cluster alone at 1 mol/L, and the etchant together with its waters at 1 mol/L, each in the continuum. Its metal has taken up no more water there, so the other levels include any that it then binds.", "cluster": {"centre": "Hf6", "centre's_charge": 1.86, "centre's_neighbours": [{"atoms": "Hf6–O5", "group": "O(Hf), which leaves", "length_ang": 1.968, "bond_order": 0.92, "charge": -0.86, "hydrogen_bonds_accepted": 0}, {"atoms": "Hf6–O7", "group": "OH", "length_ang": 1.984, "bond_order": 0.88, "charge": -0.87, "hydrogen_bonds_accepted": 0, "angle_from_the_leaving_atom": 113}, {"atoms": "Hf6–O8", "group": "OH", "length_ang": 2.009, "bond_order": 0.8, "charge": -0.87, "hydrogen_bonds_accepted": 1, "angle_from_the_leaving_atom": 103}, {"atoms": "Hf6–O9", "group": "OH", "length_ang": 1.998, "bond_order": 0.85, "charge": -0.88, "hydrogen_bonds_accepted": 0, "angle_from_the_leaving_atom": 109}], "highest_filled_eV": -10.87, "lowest_empty_eV": 0.514}, "etchant_with_its_waters": {"molecules": "HF + 4 H₂O", "highest_filled_eV": -11.544, "imaginary_modes_counted_as_real_per_cm": ["13i"]}}, "mechanism": "binding first: the metal takes a new group, beside its waters or in place of one, and the bond breaks afterwards", "lowest_path_found": [{"point": "the reactants' complex", "molecules": "Hf₂H₁₅O₁₁⁺ + F⁻", "free_energy_at_25_C_kJ_per_mol": {"ωB97M-V": -121.2, "PBE0-D3(BJ)": -90.2, "r²SCAN-D4": -113.9, "LC-ωPBE-D3(BJ)": -119.0, "ωB97M-V in C-PCM": -159.8}, "energy_without_thermal_terms_by_ωB97M-V_kJ_per_mol": -199.3, "centre": "Hf6", "centre's_charge": 1.73, "centre's_neighbours": [{"atoms": "Hf6–O5", "group": "OH(Hf), which leaves", "length_ang": 2.163, "bond_order": 0.47, "charge": -0.81, "hydrogen_bonds_accepted": 0}, {"atoms": "Hf6–O7", "group": "OH", "length_ang": 2.016, "bond_order": 0.83, "charge": -0.88, "hydrogen_bonds_accepted": 0, "angle_from_the_leaving_atom": 91}, {"atoms": "Hf6–O8", "group": "OH", "length_ang": 2.062, "bond_order": 0.69, "charge": -0.84, "hydrogen_bonds_accepted": 1, "angle_from_the_leaving_atom": 88}, {"atoms": "Hf6–O9", "group": "OH₂", "length_ang": 2.25, "bond_order": 0.38, "charge": -0.73, "hydrogen_bonds_accepted": 0, "angle_from_the_leaving_atom": 79}, {"atoms": "Hf6–O13", "group": "OH", "length_ang": 1.992, "bond_order": 0.9, "charge": -0.84, "hydrogen_bonds_accepted": 0, "angle_from_the_leaving_atom": 166}, {"atoms": "Hf6–O14", "group": "OH₂", "length_ang": 2.285, "bond_order": 0.34, "charge": -0.73, "hydrogen_bonds_accepted": 0, "angle_from_the_leaving_atom": 84}], "imaginary_modes_counted_as_real_per_cm": ["70i"]}, {"point": "saddle 1", "what": "Between the two ends of its descents, Hf6–F10 forms.", "unstable_mode_per_cm": "104i", "that_mode_mostly_changes": ["Hf6–F10"], "free_energy_at_25_C_kJ_per_mol": {"ωB97M-V": -81.6, "PBE0-D3(BJ)": -57.1, "r²SCAN-D4": -79.3, "LC-ωPBE-D3(BJ)": -78.0, "ωB97M-V in C-PCM": -109.8}, "energy_without_thermal_terms_by_ωB97M-V_kJ_per_mol": -168.8, "centre": "Hf6", "centre's_charge": 1.81, "centre's_neighbours": [{"atoms": "Hf6–O5", "group": "OH(Hf), which leaves", "length_ang": 2.136, "bond_order": 0.51, "charge": -0.81, "hydrogen_bonds_accepted": 0}, {"atoms": "Hf6–O7", "group": "OH", "length_ang": 1.982, "bond_order": 0.92, "charge": -0.84, "hydrogen_bonds_accepted": 0, "angle_from_the_leaving_atom": 115}, {"atoms": "Hf6–O8", "group": "OH", "length_ang": 2.0, "bond_order": 0.86, "charge": -0.89, "hydrogen_bonds_accepted": 0, "angle_from_the_leaving_atom": 138}, {"atoms": "Hf6–O9", "group": "OH", "length_ang": 2.035, "bond_order": 0.75, "charge": -0.86, "hydrogen_bonds_accepted": 1, "angle_from_the_leaving_atom": 84}, {"atoms": "Hf6–F10", "group": "F", "length_ang": 3.103, "bond_order": 0.06, "charge": -0.68, "hydrogen_bonds_accepted": 3, "angle_from_the_leaving_atom": 80}, {"atoms": "Hf6–O14", "group": "OH₂", "length_ang": 2.247, "bond_order": 0.38, "charge": -0.71, "hydrogen_bonds_accepted": 0, "angle_from_the_leaving_atom": 79}]}, {"point": "intermediate 1", "what": "an intermediate with the bond whole, and a new group other than water on the metal", "molecules": "Hf₂H₁₃O₁₀F + H₂O", "free_energy_at_25_C_kJ_per_mol": {"ωB97M-V": -163.2, "PBE0-D3(BJ)": -129.0, "r²SCAN-D4": -152.0, "LC-ωPBE-D3(BJ)": -158.3, "ωB97M-V in C-PCM": -209.9}, "energy_without_thermal_terms_by_ωB97M-V_kJ_per_mol": -247.5, "centre": "Hf6", "centre's_charge": 1.77, "centre's_neighbours": [{"atoms": "Hf6–O5", "group": "OH(Hf), which leaves", "length_ang": 2.202, "bond_order": 0.43, "charge": -0.82, "hydrogen_bonds_accepted": 0}, {"atoms": "Hf6–O7", "group": "OH", "length_ang": 2.079, "bond_order": 0.63, "charge": -0.86, "hydrogen_bonds_accepted": 1, "angle_from_the_leaving_atom": 90}, {"atoms": "Hf6–O8", "group": "OH", "length_ang": 2.028, "bond_order": 0.81, "charge": -0.88, "hydrogen_bonds_accepted": 0, "angle_from_the_leaving_atom": 175}, {"atoms": "Hf6–O9", "group": "OH₂", "length_ang": 2.292, "bond_order": 0.34, "charge": -0.72, "hydrogen_bonds_accepted": 0, "angle_from_the_leaving_atom": 82}, {"atoms": "Hf6–F10", "group": "F", "length_ang": 2.019, "bond_order": 0.63, "charge": -0.61, "hydrogen_bonds_accepted": 0, "angle_from_the_leaving_atom": 87}, {"atoms": "Hf6–O14", "group": "OH", "length_ang": 2.054, "bond_order": 0.71, "charge": -0.84, "hydrogen_bonds_accepted": 1, "angle_from_the_leaving_atom": 83}]}, {"point": "saddle 2", "what": "Between the two ends of its descents, H21 moves from O4 to O13 and H24 moves from O13 to O5.", "unstable_mode_per_cm": "721i", "that_mode_mostly_changes": ["O5–H24", "O13–H24"], "free_energy_at_25_C_kJ_per_mol": {"ωB97M-V": -107.8, "PBE0-D3(BJ)": -82.2, "r²SCAN-D4": -109.1, "LC-ωPBE-D3(BJ)": -107.1, "ωB97M-V in C-PCM": -147.5}, "energy_without_thermal_terms_by_ωB97M-V_kJ_per_mol": -177.0, "centre": "Hf6", "centre's_charge": 1.76, "centre's_neighbours": [{"atoms": "Hf6–O5", "group": "OH(Hf), which leaves", "length_ang": 2.316, "bond_order": 0.32, "charge": -0.76, "hydrogen_bonds_accepted": 1}, {"atoms": "Hf6–O7", "group": "OH₂", "length_ang": 2.286, "bond_order": 0.34, "charge": -0.74, "hydrogen_bonds_accepted": 0, "angle_from_the_leaving_atom": 83}, {"atoms": "Hf6–O8", "group": "OH", "length_ang": 2.082, "bond_order": 0.63, "charge": -0.86, "hydrogen_bonds_accepted": 1, "angle_from_the_leaving_atom": 80}, {"atoms": "Hf6–O9", "group": "OH", "length_ang": 2.013, "bond_order": 0.84, "charge": -0.87, "hydrogen_bonds_accepted": 0, "angle_from_the_leaving_atom": 170}, {"atoms": "Hf6–F10", "group": "F", "length_ang": 2.025, "bond_order": 0.61, "charge": -0.61, "hydrogen_bonds_accepted": 0, "angle_from_the_leaving_atom": 81}, {"atoms": "Hf6–O14", "group": "OH", "length_ang": 2.016, "bond_order": 0.83, "charge": -0.88, "hydrogen_bonds_accepted": 0, "angle_from_the_leaving_atom": 93}], "other_changing_bonds": [{"atoms": "O4–H21", "length_ang": 1.464, "bond_order": 0.23}, {"atoms": "O5–H24", "length_ang": 1.263, "bond_order": 0.36}, {"atoms": "O13–H21", "length_ang": 1.055, "bond_order": 0.6}, {"atoms": "O13–H24", "length_ang": 1.173, "bond_order": 0.46}]}, {"point": "intermediate 2", "what": "an intermediate with the bond whole, and a new group other than water on the metal", "molecules": "Hf₂H₁₃O₁₀F + H₂O", "free_energy_at_25_C_kJ_per_mol": {"ωB97M-V": -111.4, "PBE0-D3(BJ)": -82.7, "r²SCAN-D4": -107.4, "LC-ωPBE-D3(BJ)": -105.4, "ωB97M-V in C-PCM": -148.1}, "energy_without_thermal_terms_by_ωB97M-V_kJ_per_mol": -192.5, "centre": "Hf6", "centre's_charge": 1.77, "centre's_neighbours": [{"atoms": "Hf6–O5", "group": "OH₂(Hf), which leaves", "length_ang": 2.505, "bond_order": 0.21, "charge": -0.68, "hydrogen_bonds_accepted": 0}, {"atoms": "Hf6–O7", "group": "OH₂", "length_ang": 2.263, "bond_order": 0.36, "charge": -0.73, "hydrogen_bonds_accepted": 0, "angle_from_the_leaving_atom": 74}, {"atoms": "Hf6–O8", "group": "OH", "length_ang": 2.001, "bond_order": 0.88, "charge": -0.85, "hydrogen_bonds_accepted": 0, "angle_from_the_leaving_atom": 173}, {"atoms": "Hf6–O9", "group": "OH", "length_ang": 2.004, "bond_order": 0.85, "charge": -0.88, "hydrogen_bonds_accepted": 0, "angle_from_the_leaving_atom": 81}, {"atoms": "Hf6–F10", "group": "F", "length_ang": 2.019, "bond_order": 0.62, "charge": -0.61, "hydrogen_bonds_accepted": 0, "angle_from_the_leaving_atom": 82}, {"atoms": "Hf6–O14", "group": "OH", "length_ang": 2.081, "bond_order": 0.63, "charge": -0.86, "hydrogen_bonds_accepted": 1, "angle_from_the_leaving_atom": 90}]}, {"point": "saddle 3", "what": "Between the two ends of its descents, Hf6–O5 breaks.", "unstable_mode_per_cm": "105i", "that_mode_mostly_changes": ["O5–Hf6"], "free_energy_at_25_C_kJ_per_mol": {"ωB97M-V": -108.7, "PBE0-D3(BJ)": -80.6, "r²SCAN-D4": -104.0, "LC-ωPBE-D3(BJ)": -103.7, "ωB97M-V in C-PCM": -142.2}, "energy_without_thermal_terms_by_ωB97M-V_kJ_per_mol": -185.3, "centre": "Hf6", "centre's_charge": 1.79, "centre's_neighbours": [{"atoms": "Hf6–O5", "group": "OH₂(Hf), which leaves", "length_ang": 2.834, "bond_order": 0.1, "charge": -0.69, "hydrogen_bonds_accepted": 0}, {"atoms": "Hf6–O7", "group": "OH", "length_ang": 2.089, "bond_order": 0.62, "charge": -0.86, "hydrogen_bonds_accepted": 1, "angle_from_the_leaving_atom": 77}, {"atoms": "Hf6–O8", "group": "OH", "length_ang": 2.082, "bond_order": 0.63, "charge": -0.85, "hydrogen_bonds_accepted": 1, "angle_from_the_leaving_atom": 82}, {"atoms": "Hf6–O9", "group": "OH", "length_ang": 1.989, "bond_order": 0.9, "charge": -0.85, "hydrogen_bonds_accepted": 0, "angle_from_the_leaving_atom": 177}, {"atoms": "Hf6–F10", "group": "F", "length_ang": 2.057, "bond_order": 0.55, "charge": -0.6, "hydrogen_bonds_accepted": 1, "angle_from_the_leaving_atom": 82}, {"atoms": "Hf6–O14", "group": "OH", "length_ang": 2.049, "bond_order": 0.72, "charge": -0.9, "hydrogen_bonds_accepted": 1, "angle_from_the_leaving_atom": 66}]}, {"point": "the products' complex", "molecules": "HfH₈O₆ + HfH₇O₅F", "free_energy_at_25_C_kJ_per_mol": {"ωB97M-V": -143.3, "PBE0-D3(BJ)": -110.2, "r²SCAN-D4": -135.3, "LC-ωPBE-D3(BJ)": -139.3, "ωB97M-V in C-PCM": -190.8}, "energy_without_thermal_terms_by_ωB97M-V_kJ_per_mol": -213.9, "centre": "Hf6", "centre's_charge": 1.75, "centre's_neighbours": [{"atoms": "Hf6–O5", "group": "OH₂(Hf), which leaves", "length_ang": 4.109, "bond_order": 0, "charge": -0.73, "hydrogen_bonds_accepted": 0}, {"atoms": "Hf6–O8", "group": "OH₂", "length_ang": 2.265, "bond_order": 0.36, "charge": -0.72, "hydrogen_bonds_accepted": 0}, {"atoms": "Hf6–O9", "group": "OH", "length_ang": 2.092, "bond_order": 0.61, "charge": -0.86, "hydrogen_bonds_accepted": 1}, {"atoms": "Hf6–F10", "group": "F", "length_ang": 2.025, "bond_order": 0.62, "charge": -0.61, "hydrogen_bonds_accepted": 0}, {"atoms": "Hf6–O11", "group": "OH", "length_ang": 2.017, "bond_order": 0.83, "charge": -0.88, "hydrogen_bonds_accepted": 0}, {"atoms": "Hf6–O12", "group": "OH₂", "length_ang": 2.249, "bond_order": 0.38, "charge": -0.72, "hydrogen_bonds_accepted": 0}, {"atoms": "Hf6–O14", "group": "OH", "length_ang": 2.02, "bond_order": 0.81, "charge": -0.89, "hydrogen_bonds_accepted": 0}]}], "barrier": {"at_25_C_kJ_per_mol": {"ωB97M-V": 55.3, "PBE0-D3(BJ)": 48.4, "r²SCAN-D4": 48.1, "LC-ωPBE-D3(BJ)": 54.6, "ωB97M-V in C-PCM": 67.7}, "range_over_the_methods_kJ_per_mol": 19.6, "that_range_as_percent_of_ωB97M-V's_barrier": 35, "by_ωB97M-V_it_runs": "from intermediate 1 to saddle 2", "its_parts_by_ωB97M-V_kJ_per_mol": {"energy_in_a_vacuum": 73.9, "the_continuum": -3.4, "zero_point_energy": -15.0, "thermal_enthalpy": -1.4, "minus_T_times_entropy": 1.2}, "the_same_rise_by_the_structures'_B3LYP-D4_kJ_per_mol": 47.7}, "rates": [{"celsius": 25, "barrier_by_ωB97M-V_kJ_per_mol": 55.3, "log10_of_the_rate_per_second_with_1_mol_per_L_of_etchant": {"ωB97M-V": 3.1, "PBE0-D3(BJ)": 4.3, "r²SCAN-D4": 4.4, "LC-ωPBE-D3(BJ)": 3.2, "ωB97M-V in C-PCM": 0.9}}, {"celsius": 80, "barrier_by_ωB97M-V_kJ_per_mol": 55.8, "log10_of_the_rate_per_second_with_1_mol_per_L_of_etchant": {"ωB97M-V": 4.6, "PBE0-D3(BJ)": 5.7, "r²SCAN-D4": 5.8, "LC-ωPBE-D3(BJ)": 4.8, "ωB97M-V in C-PCM": 2.9}}], "another_path": {"mechanism": "binding first: the metal takes a new group, beside its waters or in place of one, and the bond breaks afterwards", "points": ["the reactants' complex", "saddle 1", "intermediate 1", {"point": "saddle 4", "what": "Between the two ends of its descents, Hf6–O5 breaks.", "unstable_mode_per_cm": "79i", "that_mode_mostly_changes": ["O5–Hf6"], "free_energy_at_25_C_kJ_per_mol": {"ωB97M-V": -107.1, "PBE0-D3(BJ)": -69.4, "r²SCAN-D4": -97.6, "LC-ωPBE-D3(BJ)": -99.2, "ωB97M-V in C-PCM": -154.6}, "energy_without_thermal_terms_by_ωB97M-V_kJ_per_mol": -191.3, "centre": "Hf6", "centre's_charge": 1.78, "centre's_neighbours": [{"atoms": "Hf6–O5", "group": "OH(Hf), which leaves", "length_ang": 2.918, "bond_order": 0.11, "charge": -0.85, "hydrogen_bonds_accepted": 1}, {"atoms": "Hf6–O7", "group": "OH", "length_ang": 2.052, "bond_order": 0.71, "charge": -0.83, "hydrogen_bonds_accepted": 1, "angle_from_the_leaving_atom": 73}, {"atoms": "Hf6–O8", "group": "OH", "length_ang": 2.021, "bond_order": 0.83, "charge": -0.87, "hydrogen_bonds_accepted": 0, "angle_from_the_leaving_atom": 162}, {"atoms": "Hf6–O9", "group": "OH", "length_ang": 2.076, "bond_order": 0.64, "charge": -0.86, "hydrogen_bonds_accepted": 1, "angle_from_the_leaving_atom": 81}, {"atoms": "Hf6–F10", "group": "F", "length_ang": 2.016, "bond_order": 0.63, "charge": -0.61, "hydrogen_bonds_accepted": 0, "angle_from_the_leaving_atom": 77}, {"atoms": "Hf6–O13", "group": "OH₂", "length_ang": 2.325, "bond_order": 0.32, "charge": -0.69, "hydrogen_bonds_accepted": 0, "angle_from_the_leaving_atom": 125}, {"atoms": "Hf6–O14", "group": "OH₂", "length_ang": 2.324, "bond_order": 0.32, "charge": -0.73, "hydrogen_bonds_accepted": 0, "angle_from_the_leaving_atom": 56}]}, "the products' complex"], "barrier_at_25_C_kJ_per_mol": {"ωB97M-V": 56.1, "PBE0-D3(BJ)": 59.7, "r²SCAN-D4": 54.5, "LC-ωPBE-D3(BJ)": 59.1, "ωB97M-V in C-PCM": 55.3}}, "other_minima": [{"point": "intermediate 3", "what": "an intermediate with the bond whole, and a new group other than water on the metal", "molecules": "Hf₂H₁₃O₁₀F + H₂O", "free_energy_at_25_C_kJ_per_mol": {"ωB97M-V": -151.3, "PBE0-D3(BJ)": -118.1, "r²SCAN-D4": -142.4, "LC-ωPBE-D3(BJ)": -143.0, "ωB97M-V in C-PCM": -202.3}, "energy_without_thermal_terms_by_ωB97M-V_kJ_per_mol": -234.4, "centre": "Hf6", "centre's_charge": 1.73, "centre's_neighbours": [{"atoms": "Hf6–O5", "group": "O(Hf), which leaves", "length_ang": 1.95, "bond_order": 0.98, "charge": -0.85, "hydrogen_bonds_accepted": 0}, {"atoms": "Hf6–O7", "group": "OH₂", "length_ang": 2.307, "bond_order": 0.32, "charge": -0.73, "hydrogen_bonds_accepted": 0, "angle_from_the_leaving_atom": 88}, {"atoms": "Hf6–O8", "group": "OH₂", "length_ang": 2.349, "bond_order": 0.28, "charge": -0.7, "hydrogen_bonds_accepted": 0, "angle_from_the_leaving_atom": 174}, {"atoms": "Hf6–O9", "group": "OH", "length_ang": 2.077, "bond_order": 0.64, "charge": -0.87, "hydrogen_bonds_accepted": 1, "angle_from_the_leaving_atom": 98}, {"atoms": "Hf6–F10", "group": "F", "length_ang": 2.02, "bond_order": 0.63, "charge": -0.61, "hydrogen_bonds_accepted": 0, "angle_from_the_leaving_atom": 103}, {"atoms": "Hf6–O14", "group": "OH", "length_ang": 2.051, "bond_order": 0.72, "charge": -0.85, "hydrogen_bonds_accepted": 1, "angle_from_the_leaving_atom": 94}]}], "ways_into_side_wells": [{"from": "intermediate 1", "to": "intermediate 3", "point": "saddle 5", "what": "Between the two ends of its descents, H21 moves from O13 to O4 and H24 moves from O5 to O13.", "unstable_mode_per_cm": "772i", "that_mode_mostly_changes": ["O13–H24", "O5–H24", "O13–H21"], "free_energy_at_25_C_kJ_per_mol": {"ωB97M-V": -122.5, "PBE0-D3(BJ)": -96.6, "r²SCAN-D4": -124.9, "LC-ωPBE-D3(BJ)": -121.9, "ωB97M-V in C-PCM": -165.3}, "energy_without_thermal_terms_by_ωB97M-V_kJ_per_mol": -187.6, "centre": "Hf6", "centre's_charge": 1.75, "centre's_neighbours": [{"atoms": "Hf6–O5", "group": "OH(Hf), which leaves", "length_ang": 2.093, "bond_order": 0.59, "charge": -0.86, "hydrogen_bonds_accepted": 0}, {"atoms": "Hf6–O7", "group": "OH₂", "length_ang": 2.277, "bond_order": 0.34, "charge": -0.72, "hydrogen_bonds_accepted": 0, "angle_from_the_leaving_atom": 83}, {"atoms": "Hf6–O8", "group": "OH₂", "length_ang": 2.289, "bond_order": 0.34, "charge": -0.72, "hydrogen_bonds_accepted": 0, "angle_from_the_leaving_atom": 83}, {"atoms": "Hf6–O9", "group": "OH", "length_ang": 2.009, "bond_order": 0.84, "charge": -0.87, "hydrogen_bonds_accepted": 0, "angle_from_the_leaving_atom": 97}, {"atoms": "Hf6–F10", "group": "F", "length_ang": 2.024, "bond_order": 0.62, "charge": -0.61, "hydrogen_bonds_accepted": 0, "angle_from_the_leaving_atom": 158}, {"atoms": "Hf6–O14", "group": "OH", "length_ang": 2.011, "bond_order": 0.84, "charge": -0.87, "hydrogen_bonds_accepted": 0, "angle_from_the_leaving_atom": 98}], "other_changing_bonds": [{"atoms": "O4–H21", "length_ang": 1.1, "bond_order": 0.54}, {"atoms": "O5–H24", "length_ang": 1.137, "bond_order": 0.48}, {"atoms": "O13–H21", "length_ang": 1.362, "bond_order": 0.3}, {"atoms": "O13–H24", "length_ang": 1.311, "bond_order": 0.35}]}], "net_reaction": {"about": "That bond's reaction with the neutral reagent, between separate molecules in the continuum with no explicit water, each at 1 mol/L but for water, which is pure. Against eight measured equilibria, ωB97M-V's net reactions are 28 kJ/mol (109%) too favourable for the four in which HF replaces a borate's OH, and 6 (47%) off on average for the rest. Against the NBS tables (Wagman et al., J. Phys. Chem. Ref. Data 11, Suppl. 2, 1982), ωB97M-V in SMD hydrates a lone HF 14 kJ/mol (43%) too weakly, and a water 4 kJ/mol (16%) too strongly, which by itself makes the side with HF too high.", "smiles": "F + [OH][Hf]([OH])([OH])[O][Hf]([OH])([OH])[OH] >> [OH][Hf]([OH])([OH])[F] + [OH][Hf]([OH])([OH])[OH]", "free_energy_at_25_C_kJ_per_mol": {"ωB97M-V": -49.7, "PBE0-D3(BJ)": -47.3, "r²SCAN-D4": -50.1, "LC-ωPBE-D3(BJ)": -52.9, "CCSD(T)": -40.8, "ωB97M-V in C-PCM": -46.7}, "energy_without_thermal_terms_by_ωB97M-V_kJ_per_mol": -29.5}, "other_saddles_or_held_points": {"about": "These are the structures' own B3LYP-D4 energies, with no thermal terms, above the reactants' complex. None is on the paths above.", "list": [{"between": ["the reactants' complex", "intermediate 3"], "is_a_saddle": true, "energy_kJ_per_mol": 48.8, "changing_bonds_ang": ["Hf–F 2.88"]}]}, "starts_in_the_search": 10379, "series": ["M(OH)₃–OM(OH)₃, in which what changes is the element M", "Hf(OH)₃ bound to a metal through O, in which what changes is the group that leaves", "Hf(OH)₃–OHf(OH)₃ with each etchant"], "structures_ang": {"the separate cluster": ["O -1.800 1.002 2.934", "Hf -0.548 -0.175 1.911", "O -1.511 -1.560 0.855", "O 0.728 -0.978 3.224", "O 0.408 0.819 0.498", "Hf 0.603 0.547 -1.441", "O 2.437 0.015 -1.981", "O -0.698 -0.933 -1.832", "O 0.066 2.229 -2.377", "H -2.575 1.449 2.565", "H -1.360 -1.530 -0.115", "H 1.362 -1.684 3.034", "H 3.184 -0.222 -1.414", "H -0.691 -1.492 -2.621", "H 0.396 2.512 -3.241"], "the reactants' complex": ["O 2.961 0.324 2.619", "Hf 1.251 0.335 1.547", "O 1.899 -1.226 0.319", "O 2.062 1.835 0.196", "O -0.472 0.710 0.267", "Hf -1.677 -0.530 -1.034", "O -3.362 0.402 -0.437", "O -1.560 -2.004 0.402", "O -1.031 1.101 -2.445", "F 1.154 2.207 -2.017", "O 0.356 1.477 2.984", "O 0.008 -1.353 2.350", "O -2.523 -1.472 -2.572", "O 0.336 -1.389 -1.691", "H -1.486 -2.935 0.148", "H 0.747 -0.968 -2.462", "H 1.677 2.004 -0.775", "H -3.433 0.936 0.366", "H -0.632 -1.688 1.623", "H -1.128 0.952 -3.398", "H -0.125 1.561 -2.290", "H -0.601 1.580 3.071", "H 3.148 0.876 3.390", "H 3.009 2.043 0.206", "H -0.540 -1.126 3.118", "H -0.735 1.642 0.242", "H -2.355 -1.823 -3.454", "H 1.022 -1.348 -0.929", "H 2.033 -2.123 0.656"], "saddle 1": ["O -0.420 -2.476 -1.304", "Hf 0.053 -0.583 -1.985", "O 0.830 1.529 -1.953", "O -1.566 -0.265 -3.121", "O -0.981 0.274 -0.244", "Hf -1.049 0.032 1.878", "O -2.839 -0.392 2.616", "O 0.235 -0.289 3.377", "O -1.102 2.067 1.899", "F 2.004 0.431 1.495", "O 1.777 -0.892 -0.560", "O 1.263 -0.948 -3.538", "O 1.173 2.626 0.382", "O -0.718 -2.093 1.228", "H -0.616 -2.334 0.241", "H 1.599 1.736 -2.505", "H -2.474 -0.124 -2.823", "H -3.554 0.248 2.742", "H 1.142 -0.115 3.050", "H -1.062 2.554 2.734", "H 0.298 2.625 0.837", "H 2.013 -1.810 -0.361", "H -1.164 -2.944 -1.711", "H -1.410 1.109 -0.493", "H 2.207 -0.822 -3.695", "H 1.885 -0.354 0.317", "H 1.615 1.850 0.823", "H -0.096 -2.639 1.732", "H 0.959 2.001 -1.058"], "intermediate 1": ["O -0.295 -2.404 -1.221", "Hf -0.244 -0.271 -2.023", "O -0.185 1.761 -2.216", "O -1.992 -0.573 -2.972", "O -1.078 0.048 -0.052", "Hf -0.590 -0.412 2.046", "O 1.413 -0.022 1.651", "O -0.271 -0.749 4.020", "O -0.620 1.873 2.220", "F -2.556 -0.184 2.451", "O 1.718 -0.207 -0.876", "O 0.942 -0.885 -3.535", "O 0.297 3.120 0.077", "O -0.526 -2.346 1.356", "H -0.359 -2.473 -0.208", "H 0.207 2.193 -2.988", "H -2.392 -1.425 -3.193", "H 1.873 0.746 2.018", "H 0.608 -0.850 4.411", "H -1.469 2.284 2.444", "H 1.259 3.220 0.137", "H 2.369 -0.898 -1.070", "H 0.419 -2.996 -1.504", "H -1.807 0.685 -0.109", "H 1.898 -1.027 -3.522", "H 1.661 -0.125 0.144", "H -0.273 2.359 1.407", "H -0.147 -3.064 1.882", "H 0.140 2.622 -0.773"], "saddle 2": ["O 0.537 -1.211 1.712", "Hf 0.155 -1.989 -0.384", "O -0.472 -2.212 -2.281", "O -1.788 -2.394 0.376", "O -0.645 0.267 -0.588", "Hf 0.211 2.347 -0.033", "O 2.157 1.424 -0.799", "O 0.635 1.317 1.726", "O 1.274 4.018 0.332", "F -0.171 2.672 -1.994", "O 1.994 -1.109 -0.801", "O 0.895 -3.792 0.052", "O -2.759 -0.114 0.527", "O -1.587 3.076 0.517", "H -0.119 -1.483 2.372", "H -0.050 -1.854 -3.073", "H -1.878 -2.956 1.159", "H 2.147 0.395 -0.827", "H 1.231 1.700 2.386", "H -0.858 0.338 -1.534", "H -2.534 -1.145 0.536", "H 2.826 -1.556 -0.593", "H 0.601 -0.181 1.773", "H -1.778 0.199 -0.034", "H 0.760 -4.627 -0.416", "H 2.485 1.729 -1.659", "H 2.230 4.105 0.214", "H -1.978 3.012 1.398", "H -3.520 0.023 -0.062"], "intermediate 2": ["O -0.525 -1.948 -0.609", "Hf 0.635 -0.505 -1.925", "O 1.410 1.168 -2.715", "O -1.273 -0.063 -2.644", "O -0.045 1.065 -0.017", "Hf -0.229 0.460 2.407", "O 1.951 0.176 1.868", "O -0.274 0.185 4.389", "O -2.167 0.763 1.998", "F 0.401 2.363 2.649", "O 2.109 -0.814 -0.471", "O 1.184 -1.912 -3.215", "O -2.482 1.491 -0.885", "O -0.241 -1.558 1.897", "H -1.473 -2.030 -0.794", "H 2.182 1.674 -2.431", "H -1.871 -0.777 -2.909", "H 2.077 -0.241 0.929", "H -0.526 -0.640 4.827", "H 0.562 1.819 -0.103", "H -2.160 0.926 -1.651", "H 2.738 -1.545 -0.551", "H -0.431 -1.822 0.406", "H -0.947 1.403 -0.304", "H 1.645 -1.823 -4.060", "H 2.506 0.970 1.899", "H -2.525 0.994 1.123", "H 0.496 -2.130 2.155", "H -2.726 2.350 -1.263"], "saddle 3": ["O 0.057 -1.237 2.064", "Hf -0.035 -2.276 0.072", "O -0.191 -2.586 -1.906", "O -1.839 -2.935 0.647", "O -0.832 -0.178 -0.436", "Hf 0.352 2.283 0.318", "O 1.902 1.285 -0.664", "O 0.851 1.180 2.012", "O 1.104 4.049 0.839", "F -0.288 2.834 -1.557", "O 1.921 -1.199 -0.116", "O 1.074 -3.879 0.563", "O -1.136 0.679 -2.910", "O -1.603 2.101 0.905", "H -0.738 -1.285 2.617", "H -0.583 -1.984 -2.554", "H -2.248 -2.895 1.521", "H 1.939 -0.191 -0.345", "H 1.760 1.212 2.341", "H -1.033 0.045 -1.393", "H -2.043 0.756 -3.244", "H 2.592 -1.349 0.567", "H 0.378 -0.256 2.077", "H -1.515 0.259 0.112", "H 0.767 -4.646 1.065", "H 1.999 1.402 -1.620", "H 0.602 4.766 1.252", "H -2.324 2.463 0.371", "H -0.891 1.580 -2.599"], "the products' complex": ["O 0.885 1.133 1.290", "Hf 0.152 2.240 -0.306", "O 1.681 3.552 -0.455", "O 0.840 0.966 -1.768", "O -1.576 0.789 -0.103", "Hf 0.269 -2.879 0.063", "O -0.795 3.422 1.476", "O 0.326 -1.545 -1.766", "O -1.207 -1.576 0.768", "F 2.069 -3.671 -0.418", "O 0.170 -4.002 1.735", "O 1.649 -1.264 0.801", "O -1.165 3.374 -1.345", "O -0.854 -4.077 -1.114", "H 0.541 1.146 2.193", "H 2.559 3.424 -0.073", "H 1.648 1.172 -2.257", "H -1.636 3.879 1.315", "H 0.539 -0.544 -1.771", "H -1.442 -0.172 0.243", "H 1.351 -0.301 0.991", "H -0.538 -4.000 2.392", "H -0.869 3.017 2.355", "H -2.262 0.766 -0.786", "H 2.572 -1.238 0.507", "H -0.285 -1.715 -2.498", "H -1.483 -1.614 1.694", "H -1.075 -3.933 -2.043", "H -2.063 3.650 -1.120"], "saddle 4": ["O -0.181 -1.508 1.543", "Hf -0.306 -2.484 -0.517", "O -0.214 -3.066 -2.456", "O -2.132 -3.286 -0.163", "O -0.964 -0.505 -0.874", "Hf 0.140 2.059 -0.026", "O 1.608 1.084 -1.076", "O 1.378 3.641 0.197", "O 0.595 0.944 1.665", "F -0.875 2.531 -1.702", "O 1.736 -1.485 -0.852", "O 0.743 -3.986 0.366", "O -1.035 3.721 1.098", "O -1.965 1.277 0.577", "H 0.266 -2.016 2.236", "H 0.534 -2.864 -3.035", "H -2.001 3.784 1.025", "H 1.736 -0.473 -0.949", "H 2.288 3.514 -0.109", "H -1.212 -0.326 -1.792", "H -2.961 -2.848 -0.399", "H 2.473 -1.721 -0.269", "H 0.139 -0.542 1.624", "H -2.072 1.066 1.518", "H 1.296 -3.977 1.157", "H 1.990 1.463 -1.880", "H 1.513 0.978 1.972", "H -1.834 0.401 0.087", "H -0.684 4.624 1.033"], "intermediate 3": ["O -0.873 -2.627 -2.513", "Hf -0.076 -0.848 -1.953", "O 0.635 1.323 -1.524", "O -2.098 0.231 -2.064", "O -0.550 -0.866 0.014", "Hf 0.190 -0.266 1.716", "O 2.196 -1.200 1.065", "O 1.312 0.402 3.668", "O 1.083 1.477 1.024", "F 0.065 -1.924 2.861", "O 1.846 -1.473 -1.498", "O 0.199 -0.233 -3.885", "O -2.930 1.456 0.142", "O -1.562 0.615 2.317", "H 1.497 1.339 3.844", "H 1.379 1.640 -2.057", "H -2.241 0.845 -2.800", "H 2.427 -2.058 1.453", "H 1.124 -0.009 4.527", "H 0.882 1.467 -0.551", "H -2.421 0.690 -1.231", "H 2.585 -1.379 -2.115", "H -1.155 -3.294 -1.872", "H -2.460 1.154 0.969", "H 0.285 0.643 -4.281", "H 2.166 -1.339 0.057", "H 1.978 1.743 1.277", "H -1.611 1.188 3.096", "H -3.872 1.302 0.312"], "saddle 5": ["O -0.968 -1.072 1.998", "Hf 0.628 0.125 1.474", "O 1.825 -1.423 0.911", "O 1.982 1.788 0.873", "O -0.003 0.417 -0.516", "Hf -0.789 -0.805 -2.021", "O -1.939 -1.747 -0.297", "O 0.886 -2.224 -1.372", "O 0.370 -0.125 -3.515", "F -1.415 -2.510 -2.915", "O 1.294 0.487 3.340", "O -0.848 1.899 1.859", "O 0.955 2.549 -1.203", "O -2.375 0.327 -2.517", "H -1.659 -0.742 2.590", "H 2.287 -2.021 1.515", "H 2.221 2.462 1.526", "H -1.617 -1.536 0.645", "H 1.310 -2.013 -0.477", "H -1.600 1.955 1.247", "H 1.604 2.277 -0.037", "H 1.783 1.218 3.739", "H 0.715 -3.178 -1.392", "H 0.356 1.416 -0.923", "H -1.225 1.970 2.751", "H -2.117 -2.699 -0.336", "H 1.318 -0.261 -3.641", "H -3.297 0.202 -2.258", "H 0.321 3.264 -1.047"]}, "run_times": ["search by a learned potential (OrbMol-v2) plus a model of solvation (29 atoms): 790 s on 32 vCPUs (AMD EPYC).", "convergence of saddles, with the descents to their ends, by B3LYP-D4 in C-PCM water, in PySCF, 10 runs (29 atoms): 914 to 1,589 s each on 16 vCPUs (AMD EPYC, Intel Xeon).", "relaxation of the lowest candidates by B3LYP-D4 in C-PCM water, in PySCF, 10 runs (29 atoms): 280 to 930 s each on 16 vCPUs (AMD EPYC).", "search by a learned potential (OrbMol-v2) plus a model of solvation, 5 runs (14 to 29 atoms): 142 to 1,679 s each on 16 vCPUs (AMD EPYC, Intel Xeon).", "vibrations by B3LYP-D4 in C-PCM water, in PySCF, 10 runs (29 atoms): 963 to 1,529 s each on 32 vCPUs (AMD EPYC, Intel Xeon).", "def2-TZVPD single points in PySCF, in four functionals in SMD water, and in ωB97M-V also in C-PCM and a vacuum, 19 runs (29 atoms): 953 to 1,614 s each on 8 vCPUs (AMD EPYC, Intel Xeon).", "relaxation of the lowest candidates by B3LYP-D4 in C-PCM water, in PySCF (15 atoms): 427 s on 8 vCPUs (AMD EPYC).", "vibrations by B3LYP-D4 in C-PCM water, in PySCF (15 atoms): 311 s on 16 vCPUs (AMD EPYC).", "relaxation of the lowest candidates by B3LYP-D4 in C-PCM water, in PySCF, 5 runs (2 to 14 atoms): 12 to 189 s each on 4 vCPUs (AMD EPYC).", "vibrations by B3LYP-D4 in C-PCM water, in PySCF, 5 runs (2 to 14 atoms): 7 to 233 s each on 4 vCPUs (AMD EPYC).", "def2-TZVPD single points in PySCF, in four functionals in SMD water, and in ωB97M-V also in C-PCM and a vacuum, 6 runs (2 to 15 atoms): 11 to 422 s each on 4 vCPUs (AMD EPYC).", "search by a learned potential (OrbMol-v2) plus a model of solvation, 3 runs (2 to 9 atoms): 11 to 290 s each on 4 vCPUs (AMD EPYC)."]}